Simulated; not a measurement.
{"formula": "MgSiO3", "space_group": "R-3", "property": "point defect", "of": {"defect": "Mg vacancy"}, "method": {"name": "r²SCAN supercell at one k-point, searched from several starting structures in PBEsol, corrected for its size, and set against HSE06's band edges", "program": "VASP 6.6.1, with our DFT code for the band edges and the permittivity, and pydefect 0.10.1 for the correction", "known_error": "This sort of defect wasn't checked systematically, but donors' levels deeper than 0.1 eV were 0.4 eV from measured ones on average, and anion vacancies' 0.6 eV, and localised holes were up to 0.8 eV too deep; formation energies were 0.5 eV off for Schottky and Frenkel pairs, nearly all in halides, and a like calculation of neutral oxygen vacancies was 0.8 eV off."}, "notes": ["Charges from +4 to −2 were calculated, in a supercell of 80 atoms whose images lie 9.5 Å apart. There, at one mean-value k-point, away from Γ, VASP relaxed 53 defect structures with PBEsol, and then, with r²SCAN, the best at each charge that the defect held. A relaxation stops, often at its first step in the second functional, once it is predicted to gain under 4 meV more in the first or 8 meV in the second, and that gain is counted. One that runs out of steps may have up to 50 meV left. The size correction (after Kumagai and Oba) uses a static permittivity of 9.2 to 9.3 by axis.", "At a charge of 0 or above, the vacancy's holes can bond the anions around it in many ways. So further starting structures brought those anions together, or moved one towards the empty site. The most promising new structures, if any, were also relaxed in r²SCAN, and count where it finds them clearly lower. A still lower one isn't ruled out.", "The remaining notes are on the crystal's structure and ground state.", "The gap in r²SCAN is typically 20 to 30% too narrow, by our tests."], "caution": "Some of these results are doubtful; see the notes after them.", "values": {"host_band_gap_eV": 8.13, "stable_charges": null, "transition_levels": [{"charges": "0/-1", "above_valence_band_eV": null, "below_conduction_band_eV": null}, {"charges": "-1/-2", "above_valence_band_eV": 2.56, "below_conduction_band_eV": 5.58, "kind": "hole localised at the defect"}], "formation_energy_with_fermi_level_at_valence_band_top_eV": {"+4": 1.94, "+2": null, "0": null, "-1": 4.93, "-2": 7.49}, "formation_energy_with_fermi_level_in_mid_gap_eV": -0.65, "growth_for_these_energies": {"favours_the_defect": "most", "chemical_potentials_from_elements_at_0_K_eV": {"Mg": -5.14}, "in_equilibrium_with": ["the phases into which the crystal would decompose, in its place", "O₂ gas at 1000 K and 1 bar", "solid SiO₂ from the Materials Project", "solid Mg₂SiO₄ from the Materials Project"]}, "opposite_growth": {"chemical_potentials_from_elements_at_0_K_eV": {"Mg": -1.71}, "in_equilibrium_with": ["the phases into which the crystal would decompose, in its place", "elemental Si", "solid SiO₂ from the Materials Project", "solid Mg₂SiO₄ from the Materials Project"], "adds_to_formation_energy_eV": 3.43}, "unpaired_electrons": {"-1": 1, "-2": 0}, "capture_of_a_carrier": {"charge_before": -1, "captures": "electron", "zero_phonon_line_eV": 5.58, "relaxation_energy_eV": 1.55, "mean_phonon_energy_meV": 84, "huang_rhys_factor": 18.4, "classical_barrier_to_nonradiative_capture_eV": 2.61, "emission_peak_if_radiative_eV": 4.03, "emission_width_at_300_K_eV": 0.88}}, "structure": {"cell": {"a": 4.731, "c": 13.562}, "sites": [["Mg", "6c", 0, 0, 0.1404], ["Si", "6c", 0, 0, 0.3422], ["O", "18f", 0.0113, 0.3807, 0.9264]], "relaxed_in": "r²SCAN", "starting_structure": "a calculated one from the Materials Project"}, "ground_state": {"method": "r²SCAN", "program": "our DFT code", "energy_above_hull_meV_per_atom": 109, "magnetic_order": "none"}, "notes_on_the_results": {"notes": ["Aligned by the mean electrostatic potential, HSE06's valence-band top lies 0.89 eV below r²SCAN's, and its conduction-band bottom 0.16 eV above r²SCAN's, whose gap is 7.09 eV with the supercell's settings. Unless it is said below, a deep level stays put while those edges move, so its depth changes by that edge's shift.", "At the level (−1/−2) the hole is localised on a single O (one with 1 Mg and 2 Si neighbours). Its energy is taken from the orbital that it empties, in the distorted cell with that orbital filled, since r²SCAN would spread it out, and moves with the valence-band top from r²SCAN to HSE06.", "At a charge of −2, its 6 nearest O (at first 1.99 to 2.17 Å away) move about 0.05 Å outwards. At a charge of +2, with two unpaired electrons and 70% of the atoms' spin on two O, one O atom nearby moves 1.9 Å, into the empty site, and then has 1 O at 1.30 Å. At a charge of +4, one O atom nearby moves 1.9 Å, into the empty site, and then has 2 O at 1.46 to 1.51 Å, and 5 atoms have between them formed 3 O–O bonds of 1.46 to 1.51 Å. At a charge of −1 the defect has the localised hole. 80% of its orbital is on one O. The O's 2 bonds to Si, of 1.71 to 1.77 Å, lengthen by between 0.11 and 0.14 Å, and its bond to Mg, of 2.01 Å, lengthens by 0.10 Å.", "These energies put the crystal 102 meV per atom above its competing phases of other formulas, so it is taken as level with them, which narrows the chemical potentials' range or fixes them.", "At a charge of −1 the defect can capture an electron from the conduction-band bottom, which frees 5.58 eV. The atoms then move, by 1.4 amu^½ Å in mass-weighted distance, and give 1.55 eV to phonons, so the emission peaks at 4.03 eV. Of that relaxation, 0.50 eV is the correction for the cell's size, mostly for the ions' polarisation beyond it. The motion and its forces are only those within the cell. By the forces that set off that motion, the phonons' mean energy is 84 meV, and so the Huang–Rhys factor is 18. That makes the band 0.85 eV wide at half its height in the cold, and 0.88 eV at 300 K. The two states' parabolas cross 2.6 eV up, which is the classical barrier to capture without light. Any error in HSE06's gap passes into these energies. Stiff modes rule the phonons' mean energy, so the Huang–Rhys factor is a lower bound. In our tests in GaN, this method's emission peaks were 0.15 to 0.9 eV too low.", "Where this defect's charge is +4 or +2, an atom has left its site, or a carrier lies some way off, so the defect has no clear centre. The size correction's point charge is then put at whichever of several places, among the defect's parts, makes the correction largest. One point charge describes so extended a defect only roughly, so those energies and their levels are less sure.", "States at a charge of +3, +1 and 0 aren't counted, since this method can't put a further, loosely held hole on the same footing as the trapped first one.", "By this method a hole also traps itself in the perfect crystal, by 0.93 eV, so no more than the rest of its depth binds it to the defect. Whether a charge more positive than 0 is stable isn't known, since that turns on an energy that this method can't give.", "These numbers aren't settled, and are only for information. The charges that came out stable are +4, +2, −1 and −2. With the Fermi level at the valence-band top, the formation energy came out at 4.68 eV or less at a charge of 0. A bound isn't a run's energy, but that of the next charge with a weakly bound carrier added.", "O₂ is taken as no richer than at 1000 K and 1 bar, and all else is at 0 K. With the Fermi level less than 4.39 eV below the conduction-band bottom its energy is below zero, so it would form until it had pushed the Fermi level back. No growth is in equilibrium with so unstable a crystal. Its own atoms' chemical potentials are on average 0.10 eV higher than those that are used, and one element's may be many times that, which would shift the formation energies, but not the levels.", "The size correction reaches 2.6 eV, so the energy at a charge of +4 is less sure. Each charge's spin was chosen at a k-point that splits degenerate levels, and in PBEsol unless another came close there, so a higher one may be the true one. Only the nearest neighbours are listed, so longer bonds may be left out. HSE06 often makes so wide a gap too narrow, by a few tenths of an eV or, in the widest, by over 2 eV, so levels may lie further from one edge or both than is given, and one just inside the true gap may be missed. The edges' error also passes into the formation energies of charged states, and of those with a shallow or localised carrier.", "At one or more charges, the potentials at the distant atoms, on which the correction for the supercell's size is aligned, disagree among themselves. So that correction is unusually uncertain there, and the values that it's likeliest to spoil aren't given.", "The remaining notes are on the crystal's structure and ground state.", "The crystal lies 109 meV per atom above another structure of this formula, a measured one (COD 1548551) in space group P2_1/c."]}, "run_times": {"this_property": ["Our DFT code, r²SCAN single point (10 atoms, 100 k-points): 5 s on 4 vCPUs (AMD EPYC).", "Our DFT code, HSE06 single point with band energies (10 atoms, 4×4×4 k-mesh, bands at 1 k-point): 11 s on 16 vCPUs (AMD EPYC).", "Our DFT code, r²SCAN single point with band energies (10 atoms, 6×6×6 k-mesh, bands at 4 k-points): 7 s on 4 vCPUs (AMD EPYC).", "Our DFT code, r²SCAN DFPT Γ-point phonons, permittivity and Born charges with their ground state (10 atoms, 100 k-points, further k-points of its own for the field's response): 11 s on 16 vCPUs (AMD EPYC).", "pydefect, finite-size charge corrections, 60 runs: 2 to 3 s each on 4 vCPUs, summing to 2.1 min.", "Its runs, timed or not, include those on the perfect crystal, and any on an element, but not those behind its hull of competing phases."]}}